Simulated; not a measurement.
{"formula": "PtGa", "space_group": "P6_3/mmc", "property": "orbital make-up of the electronic states", "method": {"name": "r²SCAN, with Löwdin's projections of the states", "program": "our DFT code", "known_error": "In our tests on 61 crystals, our DFT code and VASP agreed within 0.05 eV on a centre and 1 point on a share nine times in ten, but another choice of orbitals often changes a share by 10 to 60% of itself, and typically moves a centre by 0.1 eV, or by 0.3 for an early metal's d and 0.7 for a metal's p."}, "notes": ["Our DFT code projects the states on free atoms' orbitals, made orthogonal by Löwdin's method, and our own script averages over energy, so counts and shares are approximate.", "A shell's centre is the mean energy of the middle 80% of its filled states, over all its element's atoms, and its marks are the means around their 10% and 90% points. Its count includes its share of the bonds, so a formally empty shell has one too.", "Energies are from the Fermi level, and states are counted down to −12 eV, or −17 for Ga 4s and Ga 4p. A shell may have gaps between its marks, so its centre is a mean and needn't be a level. Weight in a distant band can pull a mark far out, and the centre too.", "Densities of states are of both spins, and are converged to about 5%, except beside narrow peaks and in dips. Those at the Fermi level are averaged over about 0.1 eV, so beside a steep edge they take in its tail.", "The rest of the states lies in shells that aren't named, such as most elements' outer s, or in no orbital, as between the atoms. Most metals' empty p shells aren't projected on, so their neighbours' counts and shares take in part of that weight.", "These states are calculated without spin–orbit coupling, which would split Pt 5d."], "values": {"filled_shells": {"Pt 5d": {"electrons_per_atom": 9.0, "centre_eV": -3.69, "lower_mark_eV": -5.9, "upper_mark_eV": -2.1}, "Ga 4s": {"electrons_per_atom": 1.2, "centre_eV": -6.76, "lower_mark_eV": -9.3, "upper_mark_eV": -1.6}, "Ga 4p": {"electrons_per_atom": 1.9, "centre_eV": -4.12, "lower_mark_eV": -8.0, "upper_mark_eV": -0.9}}, "states_at_the_fermi_level_per_eV_per_atom": 0.23, "mean_states_per_eV_per_atom_in_ranges_from_the_fermi_level": {"−1.5 to 0 eV": 0.28, "−0.3 to 0 eV": 0.26, "0 to 0.3 eV": 0.24, "0 to 1.5 eV": 0.33}, "shares_at_the_fermi_level_percent": {"Ga 4p": 45, "Pt 5d": 29, "Ga 4s": 16, "the rest": 9}, "states_at_the_fermi_level_per_eV_per_atom_of_its_element": {"Pt 5d": 0.13, "Ga 4s": 0.073, "Ga 4p": 0.21}}, "structure": {"cell": {"a": 3.769, "c": 5.483}, "sites": [["Pt", "2a", 0, 0, 0], ["Ga", "2c", "1/3", "2/3", 0.25]], "relaxed_in": "r²SCAN", "starting_structure": "a calculated one from the Alexandria database"}, "ground_state": {"method": "r²SCAN", "program": "our DFT code", "energy_above_hull_meV_per_atom": 0, "magnetic_order": "none"}, "notes_on_the_results": {"notes": ["Within 1.5 eV of the Fermi level the density of states, per eV and atom and averaged over about 0.1 eV, is highest (0.49) at the upper end of that range. Within 1.5 eV of the Fermi level it is lowest (0.21) at −0.80 eV."]}, "run_times": {"this_property": ["Our DFT code, r²SCAN single point with density of states (4 atoms, 847 k-points, 4,800-point k-mesh for the density of states): 13 s on 4 vCPUs (AMD EPYC)."]}}